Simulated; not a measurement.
{"formula": "YBO3", "space_group": "C2/c", "property": "large polarons", "method": {"name": "r²SCAN, by Fröhlich's model and Feynman's solution of it, from the band masses, the Born charges and the vibrations at Γ", "program": "dft", "known_error": "In our tests on six simple semiconductors and halides, the electrons' coupling lay within 20% of the value that follows from measurements in five (listed by Devreese, arXiv:cond-mat/0004497) and was half of it in CuCl (whose measured phonon we took from memory), and holes, edges of d or f bands and compounds of Pb, Bi or Po weren't tested."}, "notes": ["Masses are in electron masses, at the polar phonons' energy from each band edge, and α is the Fröhlich coupling. The model leaves out short-range forces, which can trap a carrier whatever its α.", "Here k is in the reciprocal vectors of the cell that is given.", "The remaining notes are on the crystal's structure and ground state.", "The gap in r²SCAN is typically 20 to 30% too narrow, by our tests."], "structure": {"cell": {"a": 11.325, "b": 6.55, "c": 9.562, "beta": 112.83}, "sites": [["Y", "4c", 0.25, 0.25, 0], ["Y", "8f", 0.0856, 0.2438, 0.4993], ["B", "4e", 0, 0.8235, 0.25], ["B", "8f", 0.1197, 0.4626, 0.2468], ["O", "4e", 0, 0.3662, 0.25], ["O", "8f", 0.0482, 0.0667, 0.8915], ["O", "8f", 0.1078, 0.309, 0.748], ["O", "8f", 0.1256, 0.4083, 0.1029], ["O", "8f", 0.2222, 0.4075, 0.388]], "relaxed_in": "r²SCAN", "starting_structure": "a calculated one from the Open Quantum Materials Database"}, "values": {"electron_frohlich_coupling": null, "electron_polaron_binding_meV": null, "electron_polaron_mass_m_e": null, "hole_frohlich_coupling": 6.89, "hole_polaron_binding_meV": null, "hole_polaron_mass_m_e": null, "mean_longitudinal_polar_phonon_meV": 76}, "ground_state": {"method": "r²SCAN", "program": "dft", "energy_above_hull_meV_per_atom": 0, "magnetic_order": "none"}, "notes_on_the_results": {"notes": ["ε∞ is 3.35 and ε₀ is 11.5, and 1/ε∞ − 1/ε₀, as a mean over directions, is 0.211. The longitudinal polar modes that screen most lie between 40 and 143 meV. One mean stands for them only roughly.", "Electrons, at the zone-boundary point k = (1, 0, 0): the conductivity mass is 1.9, and α uses ⟨√m⟩² = 1.8. Summed over the polar modes, α is 3.93, and with a mean phonon of 75 meV the length √(ħ/2mω) is 5.4 Å. The polaron is bound by 313 meV, and its mass is 5.0. By direction and band, the masses run from about 1.2 to 4.0 or more, so one mass stands for them only roughly. So heavy a carrier, with so short a length, may really be a small polaron, which this model doesn't describe. None of these numbers for the electrons counts as a value, since in r²SCAN another valley at the zone-boundary point k = (0.5, 0.5, −0.5), or a flat stretch of the band, lies within 0.05 eV of their edge, and the model leaves that out.", "Holes, at a point near k = (0.45, 0.03, 0.15): the conductivity mass is 4.2, and α uses ⟨√m⟩² = 5.3. Summed over the polar modes, α is 6.89, and with a mean phonon of 74 meV the length √(ħ/2mω) is 3.1 Å. The polaron is bound by 591 meV, and its mass is 100. With the band's anisotropy, the coupling adds to the polaron's mass, to first order, as α = 9.69 would in a round band. By direction and band, the masses run from about 1.5 to 23 or more, so one mass stands for them only roughly. The polaron's binding and mass count as no value, since so strongly coupled a carrier may well trap itself and hop, which a large polaron's model doesn't describe. At the zone-boundary point k = (1, 0, 0) the valence bands are within 0.02 eV of this edge, which a parabola with that conductivity mass wouldn't be, so the holes' values are rough.", "Each band within 0.12 eV of an edge is calculated out to 0.4 Å⁻¹ from it, and interpolated smoothly between the calculated directions. The conductivity mass is from the carriers' mean squared speed in those bands, by Boltzmann's weights. Their kT is set to two fifths of the phonons' energy, so that a parabolic band's current would be carried at that energy.", "For the coupling and the range of masses, a band is taken as a parabola in each direction, which understates α and the polaron's mass where it flattens further out. Where it doesn't reach the phonons' energy, the parabola is fitted where it comes nearest to that, and is rough. In the coupling, a split-off band counts by its Boltzmann factor at 300 K, or is left out if it's over 0.04 eV away and flat in some direction. A polaron's mass is the conductivity mass times the factor that Feynman's whole solution gives for the ellipsoid that best fits its band."]}, "run_times": {"this_property": ["r²SCAN DFPT Γ-point phonons, permittivity and Born charges with their ground state (30 atoms, 30 k-points, further k-points of its own for the field's response): 93 s on 16 vCPUs (Intel Xeon).", "r²SCAN single point with band energies, 2 runs (30 atoms, 30 k-points): 53 s (bands at 393 k-points) and 57 s (bands at 98 k-points) on 16 vCPUs (Intel Xeon).", "r²SCAN single point with band energies, 4 runs (30 atoms, 30 k-points): from 14 s to 32 s (both of those: bands at 7 k-points) on 4 vCPUs (Intel Xeon), summing to 85 s.", "Together these used 60 vCPU-minutes."]}}